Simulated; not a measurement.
{"step": "cyclo[CH(O)CHCH2CH2CHCH]* + O* → cyclo[CH(O)CHCHCH2CHCH]* + OH*", "face": "Rh(100)", "about": "Part of a network of reactions for the thermal atomic layer deposition of Rh on itself. The slab was cut from the crystal at rev-vdW-DF2's lattice (a = 3.811 Å), and is 7.6 Å thick, with its lowest 60% of atoms held. In rev-vdW-DF2 its surface energy is 14% above that of the lowest face that was tried, (111). In rev-vdW-DF2's tests of this slab with Cl, CO and an adatom, a finer k-mesh than the energies' moved an energy of adsorption by up to 0.01 eV (0.6%), a wider cell (where the site was the same) by 0.007 eV (0.4%), and more held layers by 0.02 eV (1.1%), where the percentages are of those energies' mean size.", "method": "Plane-wave PAW DFT in our DFT code. rev-vdW-DF2 made the structures and vibrations, from starts that learned potentials proposed, and r²SCAN+rVV10, optB88-vdW and RPBE are single points on those structures. optB88-vdW is close kin to rev-vdW-DF2, so their agreement shows little, and RPBE has no dispersion, so it binds large fragments too weakly. A star marks what is adsorbed. Each fragment is alone in its cell on a clean face, where a film that grows is crowded and rough. Energies are electronic, with no zero-point energy unless they say so. The slab is Rh80, with its lowest 48 atoms held, in a cell of 1.16 nm² by 25 Å, with a dipole correction. Its k-mesh is 2×2 shifted for structures and 3×3 for energies, which are extrapolated from a Gaussian smearing of 0.2 eV. Each energy had a search for lower electronic states. rev-vdW-DF2's also tested for a magnet, and the other methods have spin only where it found one. Wavenumbers are with the slab held still, so by the reduced mass the stretch of a bond to one of its atoms is too low, by up to about half where that atom is much the lighter. Reactants and products are each at their lowest found, and apart, from runs that aren't among those timed here. Atoms count as bonded within 1.22 times the sum of their covalent radii plus 0.1 Å, and hollows of different stacking aren't told apart.", "search": "The learned potential PET-MAD began 36 scans and 80 guesses with the bonds half made, and refined the lowest, which it also tried at 24 other places. Another learned potential climbed from 32 copies of the lowest tops. DFT tried 3 of the lowest paths, and a lower one may exist. Moves between sites and conformers are taken to be faster than the step. One calculator jumped between all these structures, which is the likely cause of any warning on its trajectory's energy.", "known_errors": ["Against 15 barriers of small molecules on Ru, Rh, Ir and NiAl, derived from measurements (three are those of functionals that match molecular beams, one of them RPBE), the mean absolute error was 0.41 eV (46% of the mean size) in rev-vdW-DF2, 0.50 (55%) in r²SCAN+rVV10, 0.35 (39%) in optB88-vdW and 0.16 (18%) in RPBE. On average rev-vdW-DF2 put the 7 from the gas 0.56 eV (77%) too low, the 5 splittings on the surface 0.29 eV (31%) too low and the 3 recombinations 0.28 eV (22%) too high. In rev-vdW-DF2, 29 differences between them of over 0.2 eV (0.87 on average) were 58% off, and 86% had the right sign. So rev-vdW-DF2 missed our pass mark (0.2 eV and 25%, with differences under 50% off and 85% right in sign). RPBE met it. Trends between faces are barely tested. No measured case had a halogen, a precursor or a large ligand, or was on Mo or a silicide.", "A random 162 steps were searched again on PET-MAD alone, about three times as hard and from another seed. In rev-vdW-DF2 its top was over 0.1 eV lower (about 14% of a typical barrier) in 24, and that much higher in 11. Only 10 of the lower ones were converged saddles that lead to the products, and those were at most 0.5 eV lower.", "As a test of the program alone, VASP made r²SCAN+rVV10 single points on the same structures for 1099 steps of smaller fragments without spin. Its barriers differed from our DFT code's by a mean 0.004 eV (0.6% of their mean size), and by at most 0.03."], "outcome": "The top is a saddle that was converged on DFT's forces, with a negative curvature along its mode. DFT relaxations from its two sides gave the structures before and after it. Those could stop at 0.05 eV/Å, so either may be a shelf and no true minimum.", "top_above_the_reactants_eV": {"r²SCAN+rVV10": 1.48, "optB88-vdW": 1.39, "RPBE": 1.29}, "reaction_energy_eV": {"rev-vdW-DF2": -0.53, "r²SCAN+rVV10": -0.57, "optB88-vdW": -0.51, "RPBE": -0.54, "range": "0.06 eV, 11% of their mean size (0.06 eV without RPBE)", "signs": "agree"}, "rates": {"about": "By transition-state theory, at kT/h over the highest in free energy of the top and the two sides, with no tunnelling, diffusion or count of equivalent paths. Where two fragments meet, a constant is per site, and is to be multiplied by both coverages. The adsorbate's atoms vibrate harmonically on a rigid slab, with imaginary modes and those under 50 cm⁻¹ raised to that, which understates the entropy of what is loosely bound.", "°C": [200, 300, 400], "forward": {"rev-vdW-DF2_zero_point_change_to_the_top_eV": -0.18, "rev-vdW-DF2_prefactor_over_the_top_at_300_°C_per_s": "3.1e+12", "log10_rate_constant_per_s": {"rev-vdW-DF2": [0.2, 2.4, 3.9], "r²SCAN+rVV10": [-1.4, 1.0, 2.8], "optB88-vdW": [-0.4, 1.9, 3.5], "RPBE": [0.6, 2.7, 4.2], "range": [2.0, 1.7, 1.4], "range_without_RPBE": [1.6, 1.4, 1.1]}}, "backward": {"rev-vdW-DF2_zero_point_change_to_the_top_eV": -0.21, "rev-vdW-DF2_prefactor_over_the_top_at_300_°C_per_s": "5.3e+12", "log10_rate_constant_per_s": {"rev-vdW-DF2": [-4.9, -1.8, 0.4], "r²SCAN+rVV10": [-7.0, -3.5, -1.1], "optB88-vdW": [-5.3, -2.2, 0.1], "RPBE": [-4.6, -1.5, 0.6], "range": [2.4, 2.0, 1.7], "range_without_RPBE": [2.1, 1.7, 1.5]}}}, "in_rev-vdW-DF2": {"apart": {"cyclo[CH(O)CHCH2CH2CHCH]*": "O to 2 Rh; C to 1 Rh (×3)", "O*": "O to 4 Rh", "OH*": "O to 2 Rh", "cyclo[CH(O)CHCHCH2CHCH]*": "O to 2 Rh; C to 1 Rh (×4)"}, "along_the_path": {"before": {"eV_against_the_top_on_the_structures_mesh": -1.03, "parting_C11–H13_Å": 1.11, "forming_H13–O16_Å": 2.77, "bonded": "O to 1 Rh; C to 1 Rh (×3); O to 4 Rh"}, "top": {"eV_against_the_top_on_the_structures_mesh": 0.0, "forming_H13–O16_Å": 1.21, "bonded": "O to 1 Rh; C to 2 Rh; H to 1 Rh; C to 1 Rh (×2); O to 2 Rh"}, "after": {"eV_against_the_top_on_the_structures_mesh": -2.08, "parting_C11–H13_Å": 5.31, "forming_H13–O16_Å": 1.0, "bonded": "O to 2 Rh (×2); C to 1 Rh (×4)"}}, "at_the_top": {"bonds_to_the_slab_Å": {"O1–Rh(s)": [1.94], "C4–Rh(s)": [2.26, 2.29], "H5–Rh(s)": [2.0], "C6–Rh(s)": [2.14], "C14–Rh(s)": [2.23], "O16–Rh(s)": [1.98, 1.98]}, "own_bonds_Å": {"O1–C2": 1.39, "C2–C4": 1.52, "C4–C6": 1.44, "C6–C8": 1.51, "C8–C11": 1.52, "C2–C14": 1.53, "C11–C14": 1.44, "H13–O16": 1.21}, "bader_charge_e": -1.07, "bader_charges_e": {"O1": -0.94, "C2": 0.57, "C4": -0.18, "C6": -0.08, "C8": 0.04, "C11": -0.13, "C14": -0.11, "O16": -0.83}, "work_function_eV": {"clean": 5.37, "with_it": 4.66}, "d_band_centre_of_the_bonded_atoms_when_clean_eV": -1.69, "largest_move_of_a_slab_atom_Å": 0.16, "wavenumbers_cm-1": "1259i 99 108 120 199 244 286 336 358 372 409 419 456 491 507 609 634 716 777 790 846 861 898 933 959 984 1004 1054 1062 1091 1140 1171 1203 1218 1229 1253 1270 1290 1349 1362 1408 2549 2748 2828 2947 2955 2961 2977", "structure_Å": "O1 0.00 0.00 1.97; C2 -0.74 1.08 2.45; H3 -0.85 0.89 3.55; C4 -2.16 1.20 1.89; H5 -2.77 0.24 1.98; C6 -2.87 2.39 2.24; H7 -3.97 2.31 2.34; C8 -2.21 3.34 3.20; H9 -2.73 4.31 3.21; H10 -2.34 2.91 4.22; C11 -0.73 3.52 2.93; H12 -0.17 4.08 3.69; H13 -0.83 4.57 2.12; C14 -0.02 2.42 2.31; H15 1.05 2.35 2.54; O16 -1.02 5.54 1.43; Rh(s) 0.31 -0.08 0.05; Rh(s) -2.44 2.62 0.16; Rh(s) -2.44 -0.12 0.03; Rh(s) 0.29 2.65 0.11; Rh(s) 0.38 5.35 0.03; Rh(s) -2.46 5.33 0.08"}}, "notes_on_the_results": {"doubts": ["The minimum just after the top lies 0.25 eV below the products apart, so the way back from there is that much higher."]}, "run_times": ["a search for a fragment's poses with the learned potential PET-MAD (95 atoms): 792 s on 16 vCPUs (AMD EPYC).", "a search for a step's saddles with the learned potential PET-MAD (96 atoms): 6,157 s on 16 vCPUs (Intel Xeon).", "rev-vdW-DF2 search for a saddle and its ends in our DFT code, with the learned potential PET-MAD choosing the steps (96 atoms): 7,089 s on 16 vCPUs (AMD EPYC).", "rev-vdW-DF2 relaxation of a slab in our DFT code (80 atoms): 67 s on 16 vCPUs (Intel Xeon).", "rev-vdW-DF2 single point on a slab in our DFT code, with a search for lower electronic states, 3 runs (80 to 96 atoms): 36 to 548 s each on 16 vCPUs (AMD EPYC).", "r²SCAN+rVV10 single point on a slab in our DFT code, with a search for lower electronic states, 2 runs (80 to 96 atoms): 157 to 191 s each on 16 vCPUs (AMD EPYC).", "optB88-vdW single point on a slab in our DFT code, with a search for lower electronic states, 2 runs (80 to 96 atoms): 109 to 129 s each on 16 vCPUs (AMD EPYC, Intel Xeon).", "RPBE single point on a slab in our DFT code, with a search for lower electronic states, 2 runs (80 to 96 atoms): 122 to 153 s each on 16 vCPUs (Intel Xeon).", "searches for saddles and their ends with a learned potential, and not DFT (96 atoms): 20 s on one shared H100.", "rev-vdW-DF2 force constants of an adsorbate by finite differences in our DFT code, 3 runs (96 atoms): 929 to 1,453 s each on 16 vCPUs (AMD EPYC, Intel Xeon)."]}